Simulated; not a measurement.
{"formula": "BaSrSnO4", "space_group": "Cmcm", "property": "orbital make-up of the electronic states", "method": {"name": "r²SCAN, with Löwdin's projections of the states", "program": "our DFT code", "known_error": "In our tests on 61 crystals, our DFT code and VASP agreed within 0.05 eV on a centre and 1 point on a share nine times in ten, but another choice of orbitals often changes a share by 10 to 60% of itself, and typically moves a centre by 0.1 eV, or by 0.3 for an early metal's d and 0.7 for a metal's p."}, "notes": ["Our DFT code projects the states on free atoms' orbitals, made orthogonal by Löwdin's method, and our own script averages over energy, so counts and shares are approximate.", "A shell's centre is the mean energy of the middle 80% of its filled states, over all its element's atoms, and its marks are the means around their 10% and 90% points. Its count includes its share of the bonds, so a formally empty shell has one too.", "What a shell has below the lowest energy that is counted, as in the 2s bands of N, O and F, is left out, so its count can be short.", "Energies are from the valence-band top, and states are counted down to −12 eV, or −17 for Ba 5p and Sn 5s. A shell may have gaps between its marks, so its centre is a mean and needn't be a level. Weight in a distant band can pull a mark far out, and the centre too.", "The shares of the highest filled and the lowest empty state are means over any states that are degenerate with them. Those within 0.3 eV can differ, since a flatter band nearby can outweigh that state.", "The empty d shells of Ba and Sr are projected on for the shares, and not for the counts.", "The d shells of Ba and Sr are wide enough to take in part of the neighbours' states, so their weight in the filled states can be too high.", "These states are calculated without spin–orbit coupling, which would split Ba 5p and Sn 5p.", "The remaining notes are on the crystal's structure and ground state.", "The gap in r²SCAN is typically 20 to 30% too narrow, by our tests."], "caution": "Some of these results are doubtful; see the notes after them.", "structure": {"cell": {"a": 5.811, "b": 12.981, "c": 5.814}, "sites": [["Ba", "4c", 0, 0.1009, 0.25], ["Sr", "4c", 0, 0.3935, 0.25], ["Sn", "4c", 0, 0.7478, 0.25], ["O", "4c", 0, 0.5872, 0.25], ["O", "4c", 0, 0.9057, 0.25], ["O", "8d", 0.25, 0.25, 0]], "relaxed_in": "r²SCAN", "starting_structure": "a calculated one from the Alexandria database"}, "values": {"filled_shells": {"Ba 5p": {"electrons_per_atom": 5.9, "centre_eV": -10.25, "lower_mark_eV": -10.5, "upper_mark_eV": -9.0}, "Sn 5s": {"electrons_per_atom": 0.6, "centre_eV": -6.22, "lower_mark_eV": -9.2, "upper_mark_eV": -3.2}, "Sn 5p": {"electrons_per_atom": 0.9, "centre_eV": -3.51, "lower_mark_eV": -6.1, "upper_mark_eV": -1.7}, "O 2p": {"electrons_per_atom": 5.2, "centre_eV": -1.42, "lower_mark_eV": -4.1, "upper_mark_eV": -0.3}}, "shares_within_0.3_eV_of_the_valence_band_top_percent": {"O 2p": 93, "Ba 5d": 2, "Sr 4d": 1, "the rest": 3}, "shares_within_0.3_eV_of_the_conduction_band_bottom_percent": {"Sn 5s": 27, "O 2p": 19, "Sr 4d": 1, "Ba 5d": 1, "Sn 5p": 1, "the rest": 51}, "shares_of_the_highest_filled_state_percent": {"O 2p": 98, "the rest": 2}, "shares_of_the_lowest_empty_state_percent": {"Sn 5s": 25, "O 2p": 16, "Sr 4d": 1, "Ba 5d": 1, "the rest": 56}}, "ground_state": {"method": "r²SCAN", "program": "our DFT code", "energy_above_hull_meV_per_atom": 18, "magnetic_order": "none"}, "notes_on_the_results": {"notes": ["The highest energy at which Ba 5p holds most of the states is −9.93 eV, and the next band begins 2.25 eV above that.", "The rest of the states lies in shells that aren't named, such as most elements' outer s, or in no orbital, as between the atoms. At the conduction-band bottom it is so large that the named shells are a poor description. Most metals' empty p shells aren't projected on, so their neighbours' counts and shares take in part of that weight."]}, "run_times": {"this_property": ["Our DFT code, r²SCAN single point with density of states, 2 runs (14 atoms, 5×5×5 k-mesh, 1,210-point k-mesh for the density of states): 18 to 34 s each on 16 vCPUs (AMD EPYC).", "Of these, the runs added for the analysis of the shells (methods run: r²SCAN) used 4.8 vCPU-minutes.", "Of these, the runs added for the analysis of the band edges (methods run: r²SCAN) used 9.1 vCPU-minutes.", "A calculation may also rest on runs that weren't added for it."]}}